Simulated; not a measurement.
{"formula": "Co3Ni2Ir6", "space_group": "P-1", "property": "magnetic ground state among collinear orders", "method": {"name": "r²SCAN", "program": "dft", "known_error": "On metals of V to Ni other than oxides and halides in our tests, it told rightly whether a magnet has a net moment or is an antiferromagnet in 82 of 96, made strong magnets' net moments 14% too large on average, and gave moments to 13 of 22 that have no magnetic order. Its competing phases and elements may have used any of our builds. Put on one zero, their energies agreed within 0.13 meV per atom in nine of ten, but about one magnetic run in fifty ended in another state."}, "notes": ["The moments are spins alone, and a site's is that within a sphere whose radius is about 0.4 of its atom's shortest bond.", "A label such as Co1 counts that element's sites, in the structure's order.", "The values with spin–orbit coupling rest on a further run, with no atom moved and the spins started along c. All the others leave it out.", "r²SCAN puts the magnetic metals Cr, Fe and Co too low in energy beside many of their compounds, so one that has been made can seem unstable, most of all where that element is among its competing phases.", "Plain r²SCAN's moments in the antiferromagnetic metals that we tested were about right where the measured ones are large, but 1 to 2 μB too high where those are about 2 μB or less. Plain r²SCAN also gives moments, small or large, to many metals that have no magnetic order."], "caution": "Some of these results are doubtful; see the notes after them.", "values": {"magnetic_order": "antiferromagnetic", "kind_of_order_is_decided_in_this_method": true, "net_moment_μB_per_formula_unit": 0.0, "site_moments_μB": {"Co1": [2.03, -2.03], "Co2": [1.99, -1.99], "Ni": [0.61, -0.61], "Ir1": [0.44, -0.44], "Ir2": [0.22, -0.22], "Ir3": [0.07, -0.07]}, "with_spin_orbit": {"sizes_of_spin_moments_μB": {"Co": 1.98, "Ni": 0.58, "Ir": {"from": 0.06, "to": 0.41}}}, "without_it_on_the_same_k_points": {"sizes_of_spin_moments_μB": {"Co": 2.0, "Ni": 0.6, "Ir": {"from": 0.07, "to": 0.44}}}, "list_of_orders": [{"order": "the ground state's order (spins opposed in none of the Co1–Co2 pairs at 2.61 Å, all of the Co2–Co2 pairs at 2.68 Å, none at 3.64 Å and none at 4.50 Å)", "energy_meV_per_magnetic_atom": -4.2}, {"order": "parallel spins", "energy_meV_per_magnetic_atom": 0}, {"order": "spins opposed in none of the Co1–Co2 pairs at 2.61 Å, none of the Co2–Co2 pairs at 2.68 Å, all at 3.64 Å and all at 4.50 Å", "energy_meV_per_magnetic_atom": 5.1}, {"order": "spins opposed in all of the Co1–Co2 pairs at 2.61 Å, none of the Co2–Co2 pairs at 2.68 Å, all at 3.64 Å and all at 4.50 Å", "energy_meV_per_magnetic_atom": 53}]}, "structure": {"cell": {"a": 4.547, "b": 5.88, "c": 5.915, "alpha": 107.7, "beta": 105.07, "gamma": 97.92}, "sites": [["Co", "1a", 0, 0, 0], ["Co", "2i", 0.3618, 0.2621, 0.453], ["Ni", "2i", 0.4557, 0.0876, 0.818], ["Ir", "2i", 0.0942, 0.8226, 0.3643], ["Ir", "2i", 0.1864, 0.6433, 0.7286], ["Ir", "2i", 0.2769, 0.4528, 0.0923]], "relaxed_in": "r²SCAN", "starting_structure": "a calculated one from the Alexandria database"}, "ground_state": {"method": "r²SCAN", "program": "dft", "energy_above_hull_meV_per_atom": 50}, "notes_on_the_results": {"notes": ["By their coarse meshes of k-points, the list's energies can be several meV off.", "Spins are parallel out to 2.62 Å, and opposed in all of the Co2–Co2 pairs at 2.73 Å and in none at 3.62 Å. The spins form (010) layers 1.4 to 2.6 Å apart, three up and three down.", "This is the lowest state found from 20 collinear starts. The list's distances and energies, per Co or Ni atom, are from rougher runs with fewer k-points, on the structure relaxed from parallel spins. With the two compared states relaxed and with the full k-points, this state lies 7.6 meV per Co or Ni atom below parallel spins. The list leaves out further states, from +26 up."]}}